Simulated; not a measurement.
{"formula": "ZrRuSb", "space_group": "F-43m", "property": "Mössbauer parameters", "of": {"nucleus": "121Sb"}, "method": {"name": "r²SCAN", "program": "dft", "known_error": "In our tests its isomer shifts missed 16 measured ones by 0.5 mm/s on average, and its quadrupole couplings missed 83 measured ones of various elements, three of them Sb's, by 10% in the median."}, "notes": ["The parameters are for atoms at rest. Velocities are for the γ ray of 37.13 keV.", "The isomer shift is against InSb, from the density at the nucleus by a straight line that is fitted to the measured shifts of 16 sites. In our tests that line put InSb itself at +0.47 mm/s, and not at zero. How well it ranks similar crystals hasn't been tested.", "The values leave out spin–orbit coupling."], "structure": {"cell": {"a": 6.314}, "sites": [["Zr", "4a", 0, 0, 0], ["Ru", "4c", 0.25, 0.25, 0.25], ["Sb", "4b", 0.5, 0.5, 0.5]], "relaxed_in": "r²SCAN", "starting_structure": "a calculated one from the Materials Project"}, "values": {"sites": {"Sb": {"isomer_shift_mm_per_s": 2.37, "quadrupole_coupling_mm_per_s": 0}}}, "ground_state": {"method": "r²SCAN", "program": "dft", "energy_above_hull_meV_per_atom": 60, "magnetic_order": "none"}, "notes_on_the_results": {"notes": ["By Löwdin's projections, Sb's valence shell holds 1.50 s and 3.59 p electrons. These counts move charge from anions to cations, so they compare only between sites with like neighbours, and to about 0.03 electron. In a few test crystals an s electron was worth about −19 mm/s of shift, and a p electron +1."]}, "run_times": {"this_property": ["r²SCAN single point with electric field gradients, 2 runs (3 atoms): 10 s (18×18×18 k-mesh) and 23 s (25×25×25 k-mesh) on 4 vCPUs (AMD EPYC).", "r²SCAN single point (3 atoms, 15×15×15 k-mesh): 8 s on 4 vCPUs (AMD EPYC).", "Together these used 2.7 vCPU-minutes."]}}